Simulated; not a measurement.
{"formula": "HgCrBr3", "space_group": "R-3", "property": "electric field gradients and quadrupole couplings", "method": {"name": "r²SCAN+U+rVV10 (U = 1 eV on Cr)", "program": "dft", "known_error": "These runs use the DFT code's usual PAW data, as the ground state did."}, "notes": ["The gradients are for atoms at rest. Vzz is the tensor's principal value of largest size. A coupling is the size of eQVzz/h, for the isotope's tabulated quadrupole moment Q (Stone, IAEA, INDC(NDS)-0833, 2021).", "Spin–orbit coupling is left out, which can move the gradients at and beside Hg. In our tests it moved some heavy elements' by next to nothing, and Bi's in Bi₂Se₃ by over half.", "We haven't compared a gradient at Hg with measurement, so the known error doesn't cover it.", "The gradients are those of the magnetic state, whose order, uneven filling of the orbitals or slight distortion can give a site a gradient or an asymmetry that the structure's symmetry forbids. Where it makes a site's atoms differ, the largest is given. An NQR line leaves out the hyperfine field of that order, which would split it.", "The remaining notes are on the crystal's structure and ground state.", "In our tests on five chlorides and bromides, the gap in r²SCAN with a U was up to 1.5 eV too narrow.", "r²SCAN+U+rVV10 can choose the wrong magnetic order, or give one to a crystal that really has none."], "caution": "The crystal's structure or ground state is in some doubt; see the notes after the results.", "values": {"sites": {"Hg": {"Vzz_1e21_V_per_m2": 0.9, "asymmetry": 0.0, "Vzz_axis": "along c", "isotope": "201Hg", "quadrupole_coupling_size_MHz": 8.4, "highest_NQR_line_MHz": 4.2}, "Cr": {"Vzz_1e21_V_per_m2": 0.191, "asymmetry": 0.0, "isotope": "53Cr", "quadrupole_coupling_size_MHz": 0.692, "highest_NQR_line_MHz": 0.346}, "Br": {"Vzz_1e21_V_per_m2": -28.3, "asymmetry": 0.18, "isotope": "79Br", "quadrupole_coupling_size_MHz": 211, "highest_NQR_line_MHz": 106}}}, "structure": {"cell": {"a": 6.308, "c": 26.771}, "sites": [["Hg", "6c", 0, 0, 0.1638], ["Cr", "6c", 0, 0, 0.333], ["Br", "18f", 0.0012, 0.3515, 0.0541]], "relaxed_in": "r²SCAN+U+rVV10 (U = 1 eV on Cr)", "starting_structure": "a calculated one from the Alexandria database"}, "ground_state": {"method": "r²SCAN+U+rVV10", "program": "dft", "energy_above_hull_meV_per_atom": 82, "magnetic_order": "ferromagnetic", "kind_of_order_is_decided_in_this_method": false}, "notes_on_the_results": {"notes": ["The remaining notes are on the crystal's structure and ground state.", "The magnetic order is undecided, since the lowest states are too close to rank with confidence.", "The gap depends on the order: in r²SCAN+U+rVV10 and on the same k-points, another state, with opposed spins and no net moment, has a gap that is 0.05 eV wider.", "The electrons with a U may settle in several states, and this is the lowest that a search found in this cell."]}, "run_times": {"this_property": ["r²SCAN+U+rVV10 single point with electric field gradients (10 atoms, 196 k-points, spin-polarised): 49 s on 4 vCPUs (Intel Xeon)."]}}